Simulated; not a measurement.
{"formula": "MnAu6", "space_group": "P4/mmm", "property": "magnetic ground state among collinear orders", "method": {"name": "r²SCAN", "program": "dft", "known_error": "On metals of V to Ni other than oxides and halides in our tests, it told rightly whether a magnet has a net moment or is an antiferromagnet in 82 of 96, made strong magnets' net moments 14% too large on average, and gave moments to 13 of 22 that have no magnetic order. Its competing phases and elements may have used any of our builds. Put on one zero, their energies agreed within 0.13 meV per atom in nine of ten, but about one magnetic run in fifty ended in another state."}, "notes": ["The moments are spins alone, and a site's is that within a sphere whose radius is about 0.4 of its atom's shortest bond.", "The values with spin–orbit coupling rest on a further run, with no atom moved and the spins started along c. All the others leave it out.", "Plain r²SCAN's moments in the antiferromagnetic metals that we tested were about right where the measured ones are large, but 1 to 2 μB too high where those are about 2 μB or less. Plain r²SCAN also gives moments, small or large, to many metals that have no magnetic order."], "caution": "Some of these results are doubtful; see the notes after them.", "values": {"magnetic_order": "antiferromagnetic", "kind_of_order_is_decided_in_this_method": true, "net_moment_μB_per_formula_unit": 0.0, "site_moments_μB": {"Mn": [4.31, -4.31]}, "with_spin_orbit": {"sizes_of_spin_moments_μB": {"Mn": 4.31}}, "without_it_on_the_same_k_points": {"sizes_of_spin_moments_μB": {"Mn": 4.32}}, "list_of_orders": [{"order": "the ground state's order (spins opposed in half of the Mn–Mn pairs at 4.02 Å and all at 8.07 Å)", "energy_meV_per_magnetic_atom": -10.0}, {"order": "spins opposed in half of the Mn–Mn pairs at 4.02 Å and none at 8.07 Å", "energy_meV_per_magnetic_atom": -4.8}, {"order": "parallel spins", "energy_meV_per_magnetic_atom": 0}, {"order": "spins opposed in none of the Mn–Mn pairs at 4.02 Å and all at 8.07 Å", "energy_meV_per_magnetic_atom": 14.5}, {"order": "spins opposed in all of the Mn–Mn pairs at 4.02 Å and none at 8.07 Å", "energy_meV_per_magnetic_atom": 29}]}, "structure": {"cell": {"a": 3.993, "c": 8.153}, "sites": [["Mn", "1a", 0, 0, 0], ["Au", "1b", 0, 0, 0.5], ["Au", "1c", 0.5, 0.5, 0], ["Au", "4i", 0, 0.5, 0.2553]], "relaxed_in": "r²SCAN", "starting_structure": "a calculated one from the Alexandria database"}, "ground_state": {"method": "r²SCAN", "program": "dft", "energy_above_hull_meV_per_atom": 70}, "notes_on_the_results": {"notes": ["By their coarse meshes of k-points, the list's energies can be several meV off.", "Spins are opposed in half of the Mn–Mn pairs at 3.99 Å and in all at 5.65 Å. The spins form alternating (101) layers, 3.6 Å apart.", "This is the lowest state found from six collinear starts. The list's distances and energies, per Mn, are from rougher runs with fewer k-points, on the structure relaxed from parallel spins. With the two compared states relaxed and with the full k-points, this state lies 10.7 meV per Mn below parallel spins. The list leaves out further states, from +49 up.", "In its magnetic order, a distortion strains the crystal by up to 0.3%, which is averaged out in the structure that is given."]}}